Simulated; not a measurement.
{"formula": "Ag2InGaS4", "space_group": "I-4", "property": "point defect", "of": {"defect": "Cr on Ga's site"}, "method": {"name": "HSE06 supercell at one k-point, with the atoms held where r²SCAN left them after a search in PBEsol, and corrected for its size", "program": "VASP 6.6.1, with our DFT code for the band gap and the permittivities, and pydefect 0.10.1 for the correction", "known_error": "Twelve levels of V to Ni in five semiconductors, none an oxide or halide, lay 0.2 eV too near the valence band on average and up to 0.75."}, "notes": ["Charges from +3 to −3 were calculated, in a supercell of 48 atoms whose images lie 10.7 Å apart. There, at one mean-value k-point, away from Γ, VASP relaxed 35 defect structures with PBEsol, and then, with r²SCAN, the best at each charge that the defect held. A relaxation stops, often at its first step in the second functional, once it is predicted to gain under 4 meV more in the first or 8 meV in the second, and that gain is counted. One that runs out of steps may have up to 50 meV left. The size correction (after Kumagai and Oba) uses a static permittivity of 9.3 to 9.5 by axis.", "VASP then ran HSE06 on five of the defect's structures and on the perfect cell, with the atoms held. Those are the states that were stable in r²SCAN or might become so, with any other spin that lay lowest in PBEsol but that neither of the two could hold, and the hybrid hasn't tested any other charge. The valence-band top is the perfect cell's highest level, moved by r²SCAN's step from its k-point to the true top, and the gap of 1.8 eV is HSE06's by our DFT code.", "Where Cr has a partly filled d or f shell, its levels are less sure, since its structures and spins come from semilocal functionals, and a hybrid too can misplace such a shell.", "Only the nearest neighbours are listed, so longer bonds may be left out.", "The remaining notes are on the crystal's structure and ground state.", "r²SCAN puts Cu's and Ag's filled d levels too high, so such a compound's gap is typically 0.6 to 1.1 eV too narrow, and can close."], "values": {"host_band_gap_eV": 1.83, "stable_charges": [1, 0, -1], "transition_levels": [{"charges": "+1/0", "above_valence_band_eV": 0.37, "below_conduction_band_eV": 1.46}, {"charges": "0/-1", "above_valence_band_eV": 1.39, "below_conduction_band_eV": 0.44}]}, "structure": {"cell": {"a": 5.823, "c": 10.873}, "sites": [["Ag", "2a", 0, 0, 0], ["Ag", "2c", 0, 0.5, 0.25], ["In", "2b", 0, 0, 0.5], ["Ga", "2d", 0, 0.5, 0.75], ["S", "8g", 0.2244, 0.2653, 0.6316]], "relaxed_in": "r²SCAN", "starting_structure": "a calculated one from the Materials Project"}, "ground_state": {"method": "r²SCAN", "program": "our DFT code", "energy_above_hull_meV_per_atom": 0, "magnetic_order": "none"}, "notes_on_the_results": {"notes": ["As the Fermi level rises through the gap, the defect's charge goes from +1 to 0, then −1. (+1/0) lies 0.37 eV above the valence-band top and 1.46 eV below the conduction-band bottom. (0/−1) lies 1.39 eV above the valence-band top and 0.44 eV below the conduction-band bottom.", "Counting from the valence-band top, the study from r²SCAN's energies, in the same gap, has (+1/0) at 0.81 eV; (0/−1) at 1.72 eV.", "At a charge of +1, with two unpaired electrons and 81% of the atoms' spin on one Cr, it has 4 S at 2.22 Å, where Ga had 4 S at 2.29 Å. At a charge of 0, with three unpaired electrons and 90% of the atoms' spin on one Cr, it has 4 S at 2.29 Å, where Ga had 4 S at 2.29 Å. At a charge of −1, with four unpaired electrons and 94% of the atoms' spin on one Cr, it has 4 S at 2.36 Å, where Ga had 4 S at 2.29 Å.", "In HSE06 some of the charge is in a band at a charge of +3 and −3, so those are left out."]}, "run_times": {"this_property": ["Our DFT code, r²SCAN single point (8 atoms, 4×4×4 k-mesh): 6 s on 4 vCPUs (AMD EPYC).", "Our DFT code, HSE06 single point (8 atoms, 75 k-points): 30 s on 16 vCPUs (AMD EPYC).", "Our DFT code, r²SCAN single point with band energies (8 atoms, 5×5×5 k-mesh, bands at 4 k-points): 7 s on 4 vCPUs (AMD EPYC).", "Our DFT code, r²SCAN DFPT Γ-point phonons, permittivity and Born charges with their ground state (8 atoms, 128 k-points, 9×9×9 k-mesh for the density and further k-points of its own for the field's response): 80 s on 16 vCPUs (AMD EPYC).", "pydefect, finite-size charge corrections, 43 runs: 2 to 3 s each on 4 vCPUs, summing to 1.7 min.", "Its runs, timed or not, include those on the perfect crystal, and the semilocal search for the defect's structures."]}}